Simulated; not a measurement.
{"material": "amorphous SiO₂/largely crystalline HfO₂ with an oxide layer of 75% Sr and 25% In", "family": "dipole layers between amorphous silica and largely crystalline hafnia", "design": {"dopant": "Sr", "codopant": "In", "share": 25}, "added_cations_1e14_per_cm2": {"In": 1.81, "Sr": 5.44}, "method": "Learned potentials made this structure. NEP89 quenched the two films, and PET-MAD relaxed them, and then, with every mass set to 25 u, melted the middle of the stack at 5000 K, held it at 3200 K for 4.5 ps, cooled it to 1400 K in 9 ps and then to 100 K, and relaxed it. r²SCAN at 500 eV (PAW, Γ point, dipole correction) then relaxed it for up to 12 steps, towards 0.12 eV/Å. Atoms tagged 0 stayed where the potentials put them, and those tagged 2 moved as one body. The undoped stacks' and crystalline oxides' values were calculated beforehand in the DFT code, with the same PAW files. A threshold shift is the vacuum step of a blank, which is the same stack with a layer of HfO₂, less this stack's.", "check_against_measurements": "This method missed its check: for six elements, differences between mean shifts were 0.32 V off, where 0.25 was allowed and predicting no change gives 0.44. That supports a large change's direction, and not its size. The other quantities are unchecked. No measured shift was compared for In. Measured with Sr alone, in other stacks: the most negative of five caps of unknown dose (Kirsch et al., Applied Physics Letters, 2008), whose shifts were 0.25 to 0.6 V in size (Sivasubramani et al., VLSI Symposium 2007).", "limits": "There is no silicon channel, gate metal or fixed charge, and the layer was put at the interface by hand. The potentials have no explicit long-range electrostatics. PET-MAD's energies favour large dipoles more than r²SCAN's do, so it probably exaggerates differences between layers. The slab's free faces can set its gap. The melt's height is fixed by an assumed volume for each oxide, which the added thickness mostly repeats.", "note": "This is one small glass. Its step scatters from glass to glass by 0.6 to 1.2 V, depending on the layer, so only the mean of many is a prediction. A state's shares are as the DFT code divides it among the atoms, and another division would give other shares.", "zero_of_the_shifts": "The blank only adds HfO₂ to HfO₂, which should shift nothing, yet its vacuum step lies 0.26 ± 0.05 V from that of the stack with no layer, for an unknown cause. So the zero of these shifts is unsure by about that much, and those from the blank were mostly more negative than the measured ones.", "threshold_shift_of_all_cells_V": {"mean": -1.067, "standard_error": 0.08, "cells": 127, "mean_from_the_stack_with_no_layer": -0.805}, "r2SCAN": {"vacuum_step_hafnia_less_silica_eV": -0.012, "slab_gap_eV": 3.28, "highest_filled_state_shares": {"Si": 0.0, "O": 0.96, "Hf": 0.04, "Sr": 0.0, "In": 0.0}, "lowest_empty_state_shares": {"Si": 0.05, "O": 0.61, "Hf": 0.03, "Sr": 0.07, "In": 0.23}, "threshold_shift_V": -2.08, "largest_force_left_eV_per_angstrom": 0.11, "dopants": {"In": {"effective_coordination_number": 4.61, "oxygen_bond_angstrom": 2.088, "share_of_its_oxygens_on_Si": 0.67, "share_of_its_oxygens_on_Hf": 0.33}, "Sr": {"effective_coordination_number": 5.77, "oxygen_bond_angstrom": 2.562, "share_of_its_oxygens_on_Si": 0.44, "share_of_its_oxygens_on_Hf": 0.63}}, "Si_O_Si_bridges": 43, "oxygens_on_one_Si": 10, "O_O_bonds": 0}, "structure_from_the_learned_potentials": {"cell_angstrom": [10.5, 10.5, 29.0], "elements": "Si O Si Si Si O O O O Si O O Si O O O O O Si O O Si O O Si Si O Si O Si O O O O Si O O Si O Si O O O Si Si O Si Si Si O Si O O O Si O O O O O O O O Si O O O O O Si O O O Hf Hf Hf Hf Hf Hf O Hf O Hf O O O O O Hf Hf O O O O Hf O O O Hf O O O O O Hf O O O O Hf Hf Hf Hf O O O O O O O O Hf O Hf O O O Hf O O O O Hf O O O O Hf O Hf O O Hf O O Sr Sr O O O Sr O O In O O Sr In Sr O Sr", "tags": "11110110001110111110001100100110001001000111100100111100011001000011011112122121111121212221122221111212121121221211221111211221112211222222122211111111111111111", "positions_angstrom": [[8.566, 8.34, 12.037], [10.306, 0.098, 12.252], [6.058, 9.278, 11.063], [2.62, 7.845, 9.399], [8.864, 7.868, 6.357], [0.056, 2.597, 11.874], [2.074, 7.482, 10.905], [5.533, 2.681, 6.694], [7.373, 4.471, 6.054], [2.384, 2.802, 8.91], [1.479, 6.665, 13.495], [9.255, 4.175, 10.321], [4.736, 4.705, 11.767], [10.433, 10.126, 8.585], [3.254, 9.375, 9.494], [9.088, 1.194, 9.931], [9.025, 8.126, 10.469], [3.188, 1.578, 9.705], [7.881, 7.559, 9.405], [9.747, 3.645, 5.405], [7.304, 3.575, 8.498], [9.928, 2.061, 5.785], [5.983, 5.116, 12.715], [7.588, 7.039, 12.182], [4.35, 5.27, 8.814], [6.373, 3.944, 7.205], [3.579, 8.502, 14.32], [0.784, 9.171, 7.573], [3.167, 4.187, 8.695], [6.893, 6.234, 13.363], [0.997, 5.1, 11.414], [6.188, 0.344, 5.675], [8.029, 0.079, 7.521], [1.421, 7.861, 8.258], [0.234, 3.816, 10.839], [2.064, 2.247, 7.446], [4.922, 0.519, 8.028], [4.45, 2.714, 13.763], [10.311, 8.581, 6.436], [8.949, 4.845, 6.187], [3.718, 6.763, 8.894], [3.492, 5.666, 12.158], [7.435, 9.598, 11.939], [8.445, 4.623, 9.024], [4.125, 0.271, 9.401], [1.906, 10.106, 6.89], [2.13, 1.106, 6.313], [9.499, 1.347, 11.554], [5.07, 1.144, 6.528], [5.334, 5.141, 7.546], [5.057, 8.62, 13.804], [5.049, 8.602, 12.151], [5.273, 0.105, 10.563], [7.688, 5.969, 9.496], [7.746, 10.481, 5.915], [3.649, 1.097, 5.73], [9.071, 6.394, 5.682], [5.105, 4.923, 10.211], [4.487, 3.163, 12.158], [9.815, 1.931, 7.414], [0.899, 1.515, 5.314], [5.806, 9.898, 14.406], [9.45, 4.824, 7.744], [9.256, 0.728, 8.353], [8.181, 7.773, 7.842], [7.981, 8.925, 5.475], [5.908, 7.248, 14.296], [8.169, 1.766, 12.337], [8.751, 1.072, 5.198], [1.966, 6.254, 12.043], [6.491, 8.331, 9.826], [1.02, 3.159, 9.611], [8.665, 9.065, 19.094], [6.953, 9.101, 23.373], [1.506, 10.138, 17.18], [8.703, 6.517, 22.274], [5.2, 1.265, 22.272], [3.518, 2.218, 19.245], [5.201, 6.515, 22.275], [1.759, 6.877, 20.095], [6.932, 2.323, 19.31], [10.446, 6.673, 18.28], [6.828, 8.068, 19.79], [0.238, 4.179, 19.142], [1.7, 10.396, 23.742], [8.647, 1.481, 20.193], [10.456, 5.108, 21.795], [1.7, 1.731, 20.045], [10.452, 9.104, 23.374], [1.701, 6.515, 22.278], [10.448, 10.358, 21.79], [1.561, 5.099, 16.509], [2.883, 1.283, 17.553], [3.45, 10.353, 21.788], [10.452, 3.852, 23.376], [6.953, 2.378, 21.984], [1.699, 2.702, 23.799], [1.399, 9.216, 19.1], [5.189, 5.162, 18.579], [8.581, 5.494, 16.813], [5.322, 3.052, 18.07], [8.703, 7.953, 23.801], [7.161, 0.944, 17.785], [5.201, 10.394, 23.744], [7.078, 6.751, 16.306], [10.453, 7.634, 21.984], [5.251, 9.099, 19.144], [8.51, 0.626, 15.296], [8.7, 10.394, 23.748], [10.413, 8.014, 19.751], [8.703, 1.266, 22.273], [3.452, 9.102, 23.372], [8.84, 5.159, 18.749], [1.701, 7.955, 23.802], [5.195, 1.504, 20.116], [9.407, 8.368, 13.404], [6.954, 10.352, 21.788], [3.451, 7.628, 21.986], [10.39, 0.844, 17.856], [5.589, 5.446, 16.58], [1.362, 0.269, 15.169], [3.399, 8.17, 19.206], [10.451, 2.386, 21.981], [8.617, 10.114, 17.276], [10.294, 9.062, 16.408], [6.952, 7.628, 21.985], [8.698, 5.144, 23.745], [1.697, 5.442, 18.452], [6.91, 6.742, 18.326], [6.96, 4.409, 19.366], [5.202, 2.702, 23.798], [3.448, 5.101, 21.792], [10.301, 2.182, 19.364], [3.257, 4.178, 19.044], [6.949, 5.102, 21.79], [3.451, 2.379, 21.984], [5.2, 5.143, 23.748], [3.45, 3.85, 23.375], [8.703, 2.703, 23.801], [1.699, 1.267, 22.27], [8.705, 6.72, 20.211], [5.202, 7.953, 23.798], [6.952, 3.85, 23.373], [1.701, 5.145, 23.755], [5.956, 2.37, 14.344], [7.255, 3.333, 16.128], [2.05, 2.655, 15.592], [3.494, 1.437, 13.887], [5.176, 6.707, 20.142], [7.883, 5.778, 14.529], [3.445, 6.165, 15.257], [3.518, 6.529, 18.077], [7.328, 8.727, 16.545], [7.112, 0.785, 13.694], [3.167, 9.012, 17.349], [3.816, 3.903, 14.644], [10.367, 6.628, 15.332], [10.069, 10.117, 14.376], [5.123, 10.351, 16.853], [8.705, 3.12, 18.236], [2.421, 10.155, 12.866]]}, "structure_after_r2SCAN": {"cell_angstrom": [10.5, 10.5, 29.0], "elements": "Si O Si Si Si O O O O Si O O Si O O O O O Si O O Si O O Si Si O Si O Si O O O O Si O O Si O Si O O O Si Si O Si Si Si O Si O O O Si O O O O O O O O Si O O O O O Si O O O Hf Hf Hf Hf Hf Hf O Hf O Hf O O O O O Hf Hf O O O O Hf O O O Hf O O O O O Hf O O O O Hf Hf Hf Hf O O O O O O O O Hf O Hf O O O Hf O O O O Hf O O O O Hf O Hf O O Hf O O Sr Sr O O O Sr O O In O O Sr In Sr O Sr", "tags": "11110110001110111110001100100110001001000111100100111100011001000011011112122121111121212221122221111212121121221211221111211221112211222222122211111111111111111", "positions_angstrom": [[8.355, 8.232, 11.95], [9.967, 0.038, 12.224], [5.885, 9.168, 10.971], [2.617, 7.84, 9.378], [8.864, 7.868, 6.357], [-0.12, 2.551, 11.875], [2.0, 7.465, 10.849], [5.533, 2.681, 6.694], [7.373, 4.471, 6.054], [2.384, 2.802, 8.91], [1.268, 6.71, 13.35], [9.242, 4.199, 10.302], [4.573, 4.621, 11.706], [10.433, 10.126, 8.585], [3.23, 9.369, 9.462], [8.993, 1.206, 9.889], [8.902, 8.089, 10.416], [3.17, 1.569, 9.669], [7.774, 7.531, 9.356], [9.747, 3.645, 5.405], [7.304, 3.575, 8.498], [9.928, 2.061, 5.785], [5.863, 4.858, 12.647], [7.326, 6.952, 11.978], [4.35, 5.27, 8.814], [6.373, 3.944, 7.205], [3.368, 8.342, 14.236], [0.784, 9.171, 7.573], [3.167, 4.187, 8.695], [6.686, 6.11, 13.169], [0.993, 5.006, 11.365], [6.188, 0.344, 5.675], [8.029, 0.079, 7.521], [1.421, 7.861, 8.258], [0.187, 3.736, 10.832], [2.064, 2.247, 7.446], [4.922, 0.519, 8.028], [3.924, 2.493, 13.454], [10.311, 8.581, 6.436], [8.949, 4.845, 6.187], [3.718, 6.763, 8.894], [3.409, 5.679, 12.138], [7.239, 9.492, 11.87], [8.431, 4.626, 9.01], [4.095, 0.274, 9.389], [1.906, 10.106, 6.89], [2.13, 1.106, 6.313], [9.278, 1.341, 11.531], [5.07, 1.144, 6.528], [5.334, 5.141, 7.546], [4.8, 8.447, 13.603], [4.814, 8.428, 11.944], [5.223, 0.082, 10.553], [7.609, 5.943, 9.43], [7.746, 10.481, 5.915], [3.649, 1.097, 5.73], [9.071, 6.394, 5.682], [5.08, 4.936, 10.206], [4.118, 3.103, 11.912], [9.815, 1.931, 7.414], [0.899, 1.515, 5.314], [5.532, 9.748, 14.15], [9.45, 4.824, 7.744], [9.256, 0.728, 8.353], [8.181, 7.773, 7.842], [7.981, 8.925, 5.475], [5.61, 7.049, 14.052], [7.912, 1.79, 12.23], [8.751, 1.072, 5.198], [1.868, 6.228, 11.971], [6.364, 8.297, 9.695], [1.005, 3.074, 9.63], [8.039, 8.7, 18.848], [6.29, 8.602, 23.022], [0.951, 9.861, 17.046], [8.04, 6.018, 21.923], [4.537, 0.766, 21.92], [2.895, 1.89, 18.986], [4.538, 6.016, 21.924], [1.123, 6.444, 19.771], [6.298, 1.968, 19.075], [9.844, 6.326, 17.935], [6.204, 7.731, 19.525], [-0.306, 3.788, 18.78], [1.036, 9.897, 23.391], [7.987, 1.02, 19.871], [9.793, 4.61, 21.443], [1.084, 1.306, 19.738], [9.789, 8.605, 23.022], [1.038, 6.016, 21.927], [9.785, 9.859, 21.438], [1.013, 4.789, 16.16], [2.317, 0.969, 17.289], [2.786, 9.854, 21.436], [9.789, 3.353, 23.024], [6.29, 1.88, 21.632], [1.036, 2.203, 23.448], [0.802, 8.834, 18.902], [4.595, 4.828, 18.235], [7.971, 5.061, 16.576], [4.701, 2.715, 17.801], [8.04, 7.454, 23.449], [6.499, 0.618, 17.518], [4.538, 9.895, 23.393], [6.59, 6.445, 16.067], [9.79, 7.135, 21.632], [4.621, 8.729, 18.899], [8.017, 0.503, 15.143], [8.036, 9.896, 23.397], [9.79, 7.631, 19.453], [8.04, 0.767, 21.922], [2.789, 8.603, 23.021], [8.293, 4.757, 18.472], [1.038, 7.456, 23.451], [4.554, 1.095, 19.792], [9.214, 8.199, 13.279], [6.29, 9.853, 21.437], [2.788, 7.129, 21.635], [9.787, 0.517, 17.669], [5.085, 5.122, 16.24], [0.957, -0.037, 15.029], [2.797, 7.775, 18.969], [9.788, 1.887, 21.629], [8.016, 9.842, 17.091], [9.73, 8.824, 16.219], [6.289, 7.129, 21.633], [8.035, 4.645, 23.394], [1.112, 5.086, 18.115], [6.252, 6.451, 18.034], [6.363, 4.066, 18.996], [4.538, 2.203, 23.446], [2.785, 4.602, 21.441], [9.678, 1.826, 19.171], [2.643, 3.837, 18.704], [6.286, 4.603, 21.438], [2.788, 1.88, 21.633], [4.536, 4.644, 23.396], [2.787, 3.351, 23.024], [8.04, 2.204, 23.45], [1.036, 0.768, 21.918], [8.086, 6.308, 19.876], [4.539, 7.454, 23.447], [6.289, 3.351, 23.022], [1.038, 4.646, 23.403], [5.409, 2.14, 14.066], [6.61, 2.948, 15.994], [1.503, 2.391, 15.28], [2.963, 1.218, 13.428], [4.512, 6.305, 19.815], [7.708, 5.768, 14.32], [3.007, 5.933, 15.073], [2.925, 6.187, 17.735], [6.81, 8.434, 16.303], [6.741, 0.712, 13.436], [2.557, 8.668, 17.137], [3.26, 3.645, 14.36], [9.941, 6.454, 15.186], [9.6, 9.984, 14.312], [4.501, 9.978, 16.543], [8.111, 2.72, 18.043], [1.926, 9.729, 12.798]]}, "run_times": ["melt and quench of 2 cells with the learned potential PET-MAD, 64 runs (161 atoms): 3,834 to 8,552 s each on 4 vCPUs (AMD EPYC).", "r²SCAN relaxation, 128 runs (161 atoms): 103 to 1,333 s each on 16 vCPUs (AMD EPYC, Intel Xeon).", "HSE06 single point, 4 runs (161 atoms): 414 to 574 s each on 16 vCPUs (AMD EPYC)."]}